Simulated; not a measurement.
{"formula": "KCN7", "space_group": "P2_1/c", "property": "elastic stiffness", "method": {"name": "r²SCAN, from the stresses under strains of about 1% with the atoms relaxed, at 0 K", "program": "dft", "known_error": "In our tests of r²SCAN on semiconductors and insulators without moments, the bulk modulus was typically 6% from the measured one (167 crystals), and the shear modulus 4%, mostly too high (57)."}, "notes": ["The constants are the independent ones, in Voigt's notation, with x along a and y in the plane of a and b.", "The first three moduli are a polycrystal's, as Hill's means of Reuss's and Voigt's bounds, and they give the sound speeds and the Debye temperature. The hydrostatic bulk modulus is a single crystal's, in the limit of zero pressure. The minimum conductivity is Cahill's estimate of what vibrations alone would carry in the same solid fully disordered, at high temperature, and isn't the crystal's.", "An elastically stable crystal can still have unstable vibrations.", "The remaining notes are on the crystal's structure and ground state.", "The gap in r²SCAN is typically 20 to 30% too narrow, by our tests."], "caution": "Some of these results are doubtful; see the notes after them.", "structure": {"cell": {"a": 9.837, "b": 6.322, "c": 8.561, "beta": 95.66}, "sites": [["K", "4e", 0.1701, 0.233, 0.0749], ["C", "4e", 0.2828, 0.6874, 0.2598], ["N", "4e", 0.1141, 0.7239, 0.3905], ["N", "4e", 0.1613, 0.5875, 0.8616], ["N", "4e", 0.1896, 0.5756, 0.3271], ["N", "4e", 0.2696, 0.6046, 0.7779], ["N", "4e", 0.3795, 0.584, 0.1795], ["N", "4e", 0.4603, 0.2331, 0.956], ["N", "4e", 0.4595, 0.6926, 0.112]], "relaxed_in": "r²SCAN", "starting_structure": "a measured one from the Crystallography Open Database"}, "values": {"bulk_modulus_GPa": 15.1, "shear_modulus_GPa": 5.5, "young_modulus_GPa": 14.7, "poisson_ratio": 0.34, "elastically_stable": true, "elastic_constants_GPa": {"C11": 28.3, "C12": 9.7, "C13": 12.2, "C22": 33.8, "C23": 14.9, "C33": 16.3, "C44": 9.3, "C55": 5.6, "C66": 4.2, "C15": -6.3, "C25": -1.1, "C35": -2.4, "C46": -2.8}, "density_g_per_cm3": 1.87, "hydrostatic_bulk_modulus_GPa": 13.3, "bulk_modulus_bounds_GPa": [13.3, 16.9], "shear_modulus_bounds_GPa": [4.4, 6.6], "universal_anisotropy_index": 2.8, "bulk_over_shear_modulus": 2.76, "young_moduli_along_x_y_z_GPa": [15.3, 19.9, 7.3], "linear_compressibilities_along_x_y_z_per_TPa": [24.8, 3.4, 46.8], "longitudinal_sound_speed_km_per_s": 3.46, "transverse_sound_speed_km_per_s": 1.71, "mean_sound_speed_km_per_s": 1.92, "debye_temperature_K": 234, "minimum_lattice_thermal_conductivity_W_per_m_K": 0.64}, "ground_state": {"method": "r²SCAN", "program": "dft", "energy_above_hull_meV_per_atom": 384, "magnetic_order": "none"}, "notes_on_the_results": {"notes": ["The crystal is so anisotropic that its polycrystal's shear modulus, and what follows from that, is only a rough guide."]}, "run_times": {"this_property": ["r²SCAN relaxation in a fixed cell for the elastic constants, 9 runs (36 atoms, 48 k-points): from 19 s (5 steps) to 62 s (11 steps) on 16 vCPUs, summing to 6.5 min."]}}